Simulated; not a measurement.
{"formula": "Cs2MgTiS4", "space_group": "Fddd", "property": "electric field gradients and quadrupole couplings", "method": {"name": "r²SCAN+rVV10", "program": "dft", "known_error": "In our tests on 74 crystals, 83 quadrupole couplings of various elements lay typically 10% from the measured ones, and within 25% four times in five, though small ones can be far off."}, "notes": ["The gradients are for atoms at rest. Vzz is the tensor's principal value of largest size. A coupling is the size of eQVzz/h, for the isotope's tabulated quadrupole moment Q (Stone, IAEA, INDC(NDS)-0833, 2021).", "The remaining notes are on the crystal's structure and ground state.", "The gap in r²SCAN+rVV10 is typically 20 to 30% too narrow, by our tests."], "values": {"sites": {"Cs": {"Vzz_1e21_V_per_m2": 7.14, "asymmetry": 0.64, "isotope": "133Cs", "quadrupole_coupling_size_MHz": 0.592, "highest_NQR_line_MHz": 0.121}, "Mg": {"Vzz_1e21_V_per_m2": -1.37, "asymmetry": 0.26, "isotope": "25Mg", "quadrupole_coupling_size_MHz": 6.57, "highest_NQR_line_MHz": 1.95}, "Ti": {"Vzz_1e21_V_per_m2": -1.28, "asymmetry": 0.72, "Vzz_axis": "along a", "isotope": "49Ti", "quadrupole_coupling_size_MHz": 7.66, "highest_NQR_line_MHz": 1.55}, "S": {"Vzz_1e21_V_per_m2": 1.2, "asymmetry": 0.29, "isotope": "33S", "quadrupole_coupling_size_MHz": 2.02, "highest_NQR_line_MHz": 1.02}}}, "structure": {"origin_choice": 2, "cell": {"a": 5.964, "b": 13.817, "c": 24.51}, "sites": [["Cs", "16g", 0.125, 0.125, 0.3008], ["Mg", "8a", 0.125, 0.125, 0.125], ["Ti", "8b", 0.125, 0.125, 0.625], ["S", "32h", 0.1051, 0.2808, 0.8239]], "relaxed_in": "r²SCAN+rVV10", "starting_structure": "a calculated one from the Alexandria database"}, "ground_state": {"method": "r²SCAN+rVV10", "program": "dft", "energy_above_hull_meV_per_atom": 53, "magnetic_order": "none"}, "run_times": {"this_property": ["r²SCAN+rVV10 single point with electric field gradients (16 atoms, 80 k-points): 22 s on 16 vCPUs (Intel Xeon)."]}}